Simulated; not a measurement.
{"formula": "CaVP2O7", "space_group": "P-1", "property": "magnetic ground state among collinear orders", "method": {"name": "r²SCAN+U (U = 1 eV on V)", "program": "dft", "known_error": "On oxides and halides with a U in our tests, it told rightly whether a magnet has a net moment or is an antiferromagnet in 158 of 184, missed measured ordered moments by 0.3 μB on average, and gave an order to 10 of 11 that really have none. Its competing phases and elements may have used any of our builds. Put on one zero, their energies agreed within 0.13 meV per atom in nine of ten, but about one magnetic run in fifty ended in another state."}, "notes": ["The moments are spins alone, and a site's is that within a sphere whose radius is about 0.4 of its atom's shortest bond.", "In our tests on oxides, the gap in r²SCAN with a U missed measured ones by 0.5 eV on average, and was about as often too wide as too narrow."], "caution": "Some of these results are doubtful; see the notes after them.", "structure": {"cell": {"a": 6.493, "b": 6.59, "c": 6.606, "alpha": 66.01, "beta": 87.29, "gamma": 82.97}, "sites": [["Ca", "2i", 0.1284, 0.2363, 0.3105], ["V", "2i", 0.3508, 0.3988, 0.7225], ["P", "2i", 0.1428, 0.7353, 0.2415], ["P", "2i", 0.3725, 0.8631, 0.8215], ["O", "2i", 0.0248, 0.3839, 0.8052], ["O", "2i", 0.0648, 0.8817, 0.3596], ["O", "2i", 0.2317, 0.8999, 0.0155], ["O", "2i", 0.2636, 0.708, 0.757], ["O", "2i", 0.322, 0.5543, 0.3612], ["O", "2i", 0.3733, 0.1003, 0.6468], ["O", "2i", 0.414, 0.2423, 0.0762]], "relaxed_in": "r²SCAN+U (U = 1 eV on V)", "starting_structure": "a calculated one from the Materials Project"}, "values": {"magnetic_order": "antiferromagnetic", "kind_of_order_is_decided_in_this_method": true, "net_moment_μB_per_formula_unit": 0.0, "site_moments_μB": {"V": [2.31, -2.31]}, "list_of_orders": [{"order": "the ground state's order (spins opposed in all of the V–V pairs at 3.37 Å, none at 4.93 Å, none at 5.22 Å and all at 5.25 Å)", "energy_meV_per_magnetic_atom": -5.6}, {"order": "spins opposed in all of the V–V pairs at 3.37 Å, none at 4.93 Å, none at 5.22 Å and none at 5.25 Å", "energy_meV_per_magnetic_atom": -5.4}, {"order": "spins opposed in all of the V–V pairs at 3.37 Å, all at 4.93 Å, all at 5.22 Å and all at 5.25 Å", "energy_meV_per_magnetic_atom": -5.3}, {"order": "spins opposed in all of the V–V pairs at 3.37 Å, all at 4.93 Å, none at 5.22 Å and all at 5.25 Å", "energy_meV_per_magnetic_atom": -5.3}, {"order": "parallel spins", "energy_meV_per_magnetic_atom": 0}]}, "ground_state": {"method": "r²SCAN+U", "program": "dft", "energy_above_hull_meV_per_atom": 0}, "notes_on_the_results": {"notes": ["By their coarse meshes of k-points, the list's energies can be several meV off.", "Spins are opposed in all of the V–V pairs at 3.33 Å. The spins form (001) layers 2.7 to 3.3 Å apart, two up and two down.", "This is the lowest state found from 17 collinear starts. The list's distances and energies, per V, are from rougher runs with fewer k-points, on the structure relaxed from parallel spins. With the two compared states relaxed and with the full k-points, this state lies 7.1 meV per V below parallel spins. The list leaves out further states, from −5.2 up."]}}